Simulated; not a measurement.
{"material": "amorphous Ge₄₂As₁₇Sb₁₀Te₃₁", "family": "selector and phase-change alloys", "design": {"base": "Ge", "second": "As", "second_percent": 17, "third": "Sb", "third_percent": 10, "fourth": "Te", "fourth_percent": 31}, "nominal_atomic_percent": {"As": 17.0, "Ge": 42.0, "Sb": 10.0, "Te": 31.0}, "method": "One cell of this glass, which learned potentials quenched from the melt and DFT then relaxed. One cell's values scatter about the glass's. The melts were cooled under a load, which was chosen to bring six trial glasses near their measured densities. So fast a quench leaves more disorder than a real glass has, and the composition may really crystallise or unmix. VASP then calculated the cells in r²SCAN+rVV10 at one k-point, without spin. A learned potential proposes how the ions follow a strain or a field, and directions in which it slides are pinned. That can leave one cell's modulus a fifth too high. The moduli are Voigt's averages, an upper bound. Neighbours are counted within 0.4 Å of the sum of their covalent radii but not across four-membered rings, and their means are over the atoms. The mean bond length averages each kind of bond's median. The formation energy is from the elements' crystals and molecules, with no correction. The electrons' responses are plain r²SCAN's. The spectrum is of independent electrons on a finer mesh, with the empty bands raised by HSE06's shift. Tauc's line is fitted where α is 100,000 to 400,000 per cm. The index is at 1550 nm, from that spectrum alone. The index leaves out the defects' absorption, below the Tauc gap or under 0.25 eV in r²SCAN. A nearly gapless cell's index can be a fifth from the others'.", "check_against_measurements": {"summary": "Against measurements on chalcogenide films and glasses, this method's mean error, and its root-mean-square error in a change, were: density 3% low and 4% (32 cases, and 1 with no value); Young's modulus 14% low and 20% (32 cases); index 7% high and 11% (18 cases); dielectric constant κ 4% high and 24% (8 cases, and 2 with no value); Tauc gap 22% low and 29% (27 cases). Over amorphous materials of all sorts, they were 1% high and 2% for 50 bond lengths, and 1% high and 13% for 53 coordination numbers. Between like materials the Tauc gap did no better than predicting no change. There were too few cases to judge dielectric constant κ. No formation energy or thermal conductivity was compared.", "properties": {"density": {"bar": "met", "least_change_taken_as_resolved": "10%"}, "Young's modulus": {"bar": "missed, with an error in a change of 20%, against a bar of 13% and 44% for predicting no change", "least_change_taken_as_resolved": "22%"}, "refractive index": {"bar": "missed, with an error in a change of 11%, against a bar of 3.5% and 22% for predicting no change", "least_change_taken_as_resolved": "13%"}, "mean bond length": {"bar": "missed, with an error in a change of 2.7% among films, against a bar of 2% and 22% for predicting no change", "least_change_taken_as_resolved": "4%"}, "mean coordination number": {"bar": "missed, with an error in a change of 13% (15% among films), against a bar of 10% and 69% for predicting no change", "least_change_taken_as_resolved": "17%"}}, "failed": {"Tauc gap, between like materials": "an error in a change of 29%, against a bar of 9% and 24% for predicting no change"}}, "atoms_in_the_cell": {"As": 18, "Ge": 43, "Sb": 10, "Te": 32}, "density_g_per_cm3": 5.412, "youngs_modulus_gpa": 35.996, "mean_coordination": 3.126, "mean_bond_length_angstrom": 2.63, "formation_energy_ev_per_atom": 0.086, "bulk_modulus_gpa": 25.109, "shear_modulus_gpa": 14.272, "failures": [], "structure_from_the_learned_potential": {"cubic_cell_side_angstrom": 14.374, "positions_angstrom": {"As": [[7.144, 10.68, 3.143], [3.066, 10.908, 2.918], [1.109, 7.235, 1.95], [5.568, 1.244, 0.29], [10.176, 7.801, 7.74], [12.14, 2.313, 9.762], [12.127, 10.863, 8.187], [4.844, 10.749, 6.337], [11.306, 0.206, 4.636], [14.098, 3.738, 9.344], [8.651, 13.557, 1.087], [7.685, 1.409, 5.523], [12.216, 7.548, 4.299], [13.071, 3.238, 12.863], [0.246, 5.101, 13.257], [7.328, 6.814, 3.354], [9.623, 11.599, 6.461], [1.411, 1.062, 14.039]], "Ge": [[8.922, 5.786, 6.474], [7.452, 4.622, 12.57], [2.247, 9.13, 0.747], [6.164, 13.257, 0.649], [3.816, 12.614, 1.273], [10.777, 9.342, 9.611], [5.018, 9.91, 4.076], [9.903, 0.991, 6.47], [10.518, 8.985, 3.263], [1.48, 2.329, 10.428], [12.019, 5.87, 2.196], [4.285, 13.079, 11.912], [13.593, 6.73, 0.46], [9.872, 5.127, 1.185], [2.656, 9.765, 6.893], [9.376, 13.499, 8.042], [11.186, 1.895, 2.883], [0.208, 13.291, 13.166], [0.242, 4.141, 6.855], [4.942, 7.536, 3.355], [8.449, 6.891, 12.586], [1.595, 7.946, 5.542], [10.915, 2.834, 7.724], [12.229, 8.776, 6.64], [11.011, 11.41, 0.479], [10.862, 4.194, 13.463], [2.122, 12.585, 4.452], [12.906, 0.162, 8.697], [9.107, 3.078, 2.26], [12.701, 8.432, 10.956], [13.722, 2.144, 0.528], [2.513, 0.342, 1.732], [7.968, 6.813, 0.833], [8.308, 8.867, 4.287], [4.115, 6.174, 11.651], [2.756, 2.63, 12.608], [7.991, 1.535, 0.61], [9.417, 13.356, 3.477], [2.264, 13.978, 7.955], [8.583, 9.388, 6.742], [13.356, 8.711, 13.354], [7.441, 7.981, 10.545], [2.715, 2.105, 5.229]], "Sb": [[6.269, 9.06, 8.007], [2.588, 9.628, 9.597], [0.151, 6.232, 10.79], [3.223, 5.009, 13.957], [7.469, 12.521, 5.066], [2.54, 11.796, 13.42], [2.885, 5.893, 4.218], [5.028, 1.32, 11.941], [0.005, 9.008, 3.604], [6.68, 2.348, 7.776]], "Te": [[8.772, 10.299, 10.91], [7.102, 14.26, 9.077], [0.766, 11.577, 6.41], [14.302, 7.32, 7.492], [5.133, 8.616, 11.751], [10.292, 8.694, 0.685], [11.342, 11.501, 3.202], [6.229, 6.577, 6.718], [9.024, 2.397, 12.59], [12.006, 4.467, 6.075], [1.504, 8.364, 12.54], [3.543, 1.842, 8.944], [4.086, 12.096, 9.437], [6.108, 4.579, 0.434], [2.712, 5.895, 9.483], [0.578, 14.186, 10.465], [13.665, 10.797, 0.457], [0.395, 1.431, 6.255], [14.127, 10.606, 10.014], [10.912, 13.351, 10.119], [8.847, 4.123, 8.657], [6.572, 12.121, 12.71], [3.027, 2.704, 2.707], [3.94, 4.188, 6.297], [10.808, 6.059, 11.631], [11.753, 0.384, 0.754], [5.802, 4.47, 10.594], [4.001, 14.168, 5.549], [4.744, 8.179, 0.818], [7.685, 3.766, 4.347], [13.355, 3.53, 2.828], [0.392, 13.747, 2.906]]}}, "structure_relaxed_by_dft": {"cubic_cell_side_angstrom": 14.42, "positions_angstrom": {"As": [[7.067, 10.783, 3.03], [2.879, 11.02, 2.86], [1.068, 7.26, 1.972], [5.62, 1.025, 0.441], [10.247, 7.992, 7.835], [12.165, 2.338, 9.925], [12.166, 11.005, 8.187], [4.747, 10.903, 6.299], [11.403, 0.246, 4.616], [14.187, 3.712, 9.523], [9.027, 13.67, 1.067], [7.787, 1.414, 5.524], [12.034, 7.345, 4.034], [13.211, 3.187, 12.93], [0.32, 5.079, 13.298], [6.995, 6.863, 4.02], [9.657, 11.69, 6.412], [1.513, 1.14, 14.065]], "Ge": [[9.36, 5.894, 6.573], [7.487, 4.512, 12.537], [2.264, 9.159, 0.775], [6.216, 13.032, 0.996], [3.737, 12.697, 1.219], [10.734, 9.635, 9.694], [4.881, 10.106, 4.005], [9.999, 0.992, 6.492], [10.404, 8.946, 3.049], [1.656, 2.358, 10.505], [12.065, 5.845, 2.022], [4.438, 12.952, 12.054], [13.692, 6.779, 0.387], [9.932, 5.125, 1.024], [2.56, 9.829, 6.802], [9.383, 13.551, 8.073], [11.251, 1.925, 2.825], [0.261, 13.505, 13.169], [0.316, 4.149, 7.059], [4.71, 7.692, 3.491], [8.555, 6.756, 12.492], [1.445, 7.959, 5.558], [11.008, 2.814, 7.818], [12.251, 8.993, 6.565], [11.343, 11.596, 0.584], [10.991, 4.11, 13.435], [2.045, 12.708, 4.442], [12.851, 0.141, 8.903], [9.188, 3.098, 2.183], [12.646, 8.567, 11.009], [13.816, 2.023, 0.58], [2.459, 0.371, 1.746], [8.151, 6.893, 0.612], [8.254, 8.973, 4.284], [4.162, 6.08, 11.683], [3.006, 2.564, 12.682], [8.037, 1.487, 0.644], [9.556, 13.407, 3.446], [2.357, 13.983, 7.997], [8.626, 9.488, 6.711], [13.384, 8.833, 13.419], [7.47, 7.74, 10.4], [2.736, 2.14, 5.252]], "Sb": [[6.241, 9.231, 7.903], [2.358, 9.644, 9.498], [0.137, 6.207, 10.866], [3.351, 4.971, 14.053], [7.53, 12.592, 4.98], [2.453, 11.868, 13.431], [2.739, 5.921, 4.267], [5.28, 1.116, 12.198], [14.208, 8.933, 3.617], [6.724, 2.45, 7.69]], "Te": [[8.357, 10.349, 10.53], [7.021, 14.326, 8.928], [0.662, 11.657, 6.361], [14.244, 7.484, 7.556], [5.252, 8.459, 11.752], [10.156, 8.984, 0.461], [11.408, 11.423, 3.341], [6.498, 6.584, 6.63], [9.07, 2.311, 12.624], [12.122, 4.52, 6.25], [1.528, 8.439, 12.604], [3.679, 1.706, 9.012], [4.082, 12.037, 9.517], [6.164, 4.536, 0.397], [2.652, 5.812, 9.57], [0.653, 14.304, 10.542], [13.941, 10.842, 0.615], [0.416, 1.478, 6.381], [14.066, 10.798, 10.117], [10.746, 13.518, 10.295], [8.904, 4.161, 8.688], [6.608, 11.9, 13.074], [2.977, 2.759, 2.722], [3.942, 4.249, 6.313], [10.902, 5.933, 11.582], [11.656, 0.31, 0.705], [5.753, 4.285, 10.621], [4.02, 14.258, 5.58], [4.754, 8.047, 0.908], [7.883, 3.751, 4.333], [13.374, 3.621, 2.809], [0.303, 13.942, 2.959]]}}, "run_times": ["melt and quench on a learned NEP in LAMMPS, and an anneal on PET-MAD-S 1.6, 6 runs (97 to 103 atoms): 799 to 1,281 s each on 4 vCPUs (AMD EPYC, Intel Xeon).", "r²SCAN+rVV10 relaxation in VASP, 6 runs (97 to 103 atoms): 566 to 1,681 s each on 16 vCPUs (AMD EPYC, Intel Xeon).", "r²SCAN response to a field in VASP, 3 runs (97 to 103 atoms): 1,900 to 2,237 s each on 16 vCPUs (AMD EPYC, Intel Xeon).", "r²SCAN+rVV10 force constants in VASP, 3 runs (97 to 103 atoms): 458 to 732 s each on 16 vCPUs (AMD EPYC, Intel Xeon).", "r²SCAN+rVV10 elastic constants in VASP, 6 runs (97 to 103 atoms): 709 to 1,023 s each on 16 vCPUs (AMD EPYC, Intel Xeon).", "HSE06 levels in VASP, 4 runs (97 to 103 atoms): 135 to 207 s each on 16 vCPUs (AMD EPYC, Intel Xeon).", "r²SCAN optical spectrum in VASP, 4 runs (97 to 103 atoms): 346 to 776 s each on 16 vCPUs (AMD EPYC, Intel Xeon).", "r²SCAN response to a field in VASP, with no result: 63 s on 16 vCPUs (AMD EPYC)."]}